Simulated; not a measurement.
{"formula": "C8H18N4O6", "space_group": "P2_1/c", "property": "orbital make-up of the electronic states", "method": {"name": "r²SCAN+rVV10, with Löwdin's projections of the states", "program": "our DFT code", "known_error": "In our tests on 61 crystals, our DFT code and VASP agreed within 0.05 eV on a centre and 1 point on a share nine times in ten, but another choice of orbitals often changes a share by 10 to 60% of itself, and typically moves a centre by 0.1 eV, or by 0.3 for an early metal's d and 0.7 for a metal's p."}, "notes": ["Our DFT code projects the states on free atoms' orbitals, made orthogonal by Löwdin's method, and our own script averages over energy, so counts and shares are approximate.", "A shell's centre is the mean energy of the middle 80% of its filled states, over all its element's atoms, and its marks are the means around their 10% and 90% points. Its count includes its share of the bonds, so a formally empty shell has one too.", "What a shell has below the lowest energy that is counted, as in the 2s bands of N, O and F, is left out, so its count can be short.", "Energies are from the valence-band top, and states are counted down to −12 eV. A shell may have gaps between its marks, so its centre is a mean and needn't be a level. Weight in a distant band can pull a mark far out, and the centre too.", "The shares of the highest filled and the lowest empty state are means over any states that are degenerate with them. Those within 0.3 eV can differ, since a flatter band nearby can outweigh that state.", "The rest of the states lies in shells that aren't named, such as most elements' outer s, or in no orbital, as between the atoms.", "The remaining notes are on the crystal's structure and ground state.", "In a crystal of molecules, the gap in r²SCAN+rVV10 was typically 35 to 45% narrower than by G₀W₀ in our tests."], "structure": {"cell": {"a": 3.635, "b": 13.124, "c": 12.589, "beta": 102.65}, "sites": [["C", "4e", 0.0195, 0.2076, 0.3712], ["C", "4e", 0.0526, 0.5393, 0.4602], ["C", "4e", 0.3551, 0.736, 0.8069], ["C", "4e", 0.3473, 0.0697, 0.6669], ["H", "4e", 0.0655, 0.6334, 0.283], ["H", "4e", 0.116, 0.1037, 0.6077], ["H", "4e", 0.1872, 0.7079, 0.0777], ["H", "4e", 0.1801, 0.2216, 0.8853], ["H", "4e", 0.2136, 0.1447, 0.3971], ["H", "4e", 0.237, 0.017, 0.7187], ["H", "4e", 0.3297, 0.6292, 0.6862], ["H", "4e", 0.3596, 0.6695, 0.4527], ["H", "4e", 0.4727, 0.5278, 0.8774], ["O", "4e", 0.0871, 0.0332, 0.1375], ["O", "4e", 0.2893, 0.607, 0.5079], ["O", "4e", 0.4711, 0.7486, 0.4087], ["N", "4e", 0.152, 0.6935, 0.2429], ["N", "4e", 0.4457, 0.6484, 0.7644]], "relaxed_in": "r²SCAN+rVV10", "starting_structure": "a measured one from the Crystallography Open Database"}, "values": {"filled_shells": {"C 2p": {"electrons_per_atom": 2.4, "centre_eV": -5.24, "lower_mark_eV": -8.4, "upper_mark_eV": -3.3}, "H 1s": {"electrons_per_atom": 0.6, "centre_eV": -5.46, "lower_mark_eV": -9.7, "upper_mark_eV": -2.4}, "O 2p": {"electrons_per_atom": 4.7, "centre_eV": -3.55, "lower_mark_eV": -7.9, "upper_mark_eV": -0.8}, "N 2p": {"electrons_per_atom": 3.6, "centre_eV": -4.57, "lower_mark_eV": -9.1, "upper_mark_eV": -0.1}}, "shares_within_0.3_eV_of_the_valence_band_top_percent": {"N 2p": 75, "H 1s": 11, "O 2p": 8, "C 2p": 5, "the rest": 2}, "shares_within_0.3_eV_of_the_conduction_band_bottom_percent": {"C 2p": 48, "O 2p": 47, "H 1s": 1, "the rest": 4}, "shares_of_the_highest_filled_state_percent": {"N 2p": 78, "H 1s": 12, "C 2p": 7, "O 2p": 1, "the rest": 2}, "shares_of_the_lowest_empty_state_percent": {"C 2p": 49, "O 2p": 47, "H 1s": 1, "the rest": 3}}, "ground_state": {"method": "r²SCAN+rVV10", "program": "our DFT code", "energy_above_hull_meV_per_atom": 127, "magnetic_order": "none"}, "notes_on_the_results": {"notes": ["The remaining notes are on the crystal's structure and ground state.", "Its volume ends 6% smaller than in the measured structure from which it began. The calculation leaves out thermal and zero-point expansion."]}, "run_times": {"this_property": ["Our DFT code, r²SCAN+rVV10 single point with density of states (72 atoms, 63 k-points, 375-point k-mesh for the density of states): 2.1 min on 16 vCPUs (Intel Xeon)."]}}